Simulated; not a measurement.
{"formula": "InGa3N4", "space_group": "P3m1", "property": "point defect", "of": {"defect": "Ga vacancy", "site": ["Ga", "1b", "1/3", "2/3", 0.2605]}, "method": {"name": "r²SCAN supercell at one k-point, searched from several starting structures in PBEsol, corrected for its size, and set against HSE06's band edges", "program": "VASP 6.6.1, with our DFT code for the band edges and the permittivity, and pydefect 0.10.1 for the correction", "known_error": "This sort of defect wasn't checked systematically, but donors' levels deeper than 0.1 eV were 0.4 eV from measured ones on average, and anion vacancies' 0.6 eV, and localised holes were up to 0.8 eV too deep; formation energies were 0.5 eV off for Schottky and Frenkel pairs, nearly all in halides, and a like calculation of neutral oxygen vacancies was 0.8 eV off."}, "notes": ["At a charge of −1 or above, the vacancy's holes can bond the anions around it in many ways. So further starting structures brought those anions together, or moved one towards the empty site. The most promising new structures, if any, were also relaxed in r²SCAN, and count where it finds them clearly lower. A still lower one isn't ruled out."], "caution": "Some of these results are doubtful; see the notes after them.", "structure": {"cell": {"a": 3.267, "c": 10.718}, "sites": [["In", "1a", 0, 0, 0], ["Ga", "1a", 0, 0, 0.4997], ["Ga", "1b", "1/3", "2/3", 0.2605], ["Ga", "1b", "1/3", "2/3", 0.7387], ["N", "1a", 0, 0, 0.2031], ["N", "1a", 0, 0, 0.6814], ["N", "1b", "1/3", "2/3", 0.4422], ["N", "1b", "1/3", "2/3", 0.9181]], "relaxed_in": "r²SCAN", "starting_structure": "a calculated one from the Alexandria database"}, "values": {"host_band_gap_eV": 1.86, "stable_charges": null, "transition_levels": [{"charges": "0/-1", "above_valence_band_eV": null, "below_conduction_band_eV": null}, {"charges": "-1/-2", "above_valence_band_eV": null, "below_conduction_band_eV": null}, {"charges": "-2/-3", "above_valence_band_eV": 1.83, "below_conduction_band_eV": 0.02, "kind": "hole localised at the defect"}], "formation_energy_with_fermi_level_at_valence_band_top_eV": {"+1": 5.74, "0": null, "-1": 6.71, "-2": 8.25, "-3": 10.09}, "formation_energy_with_fermi_level_in_mid_gap_eV": 5.78, "growth_for_these_energies": {"chemical_potentials_from_elements_at_0_K_eV": {"Ga": -1.11}, "in_equilibrium_with": ["the phases into which the crystal would decompose, in its place", "elemental In", "solid GaN from the Materials Project", "solid InN from the Materials Project"]}, "unpaired_electrons": {"-1": 2, "-2": 1, "-3": 0}}, "ground_state": {"method": "r²SCAN", "program": "our DFT code", "energy_above_hull_meV_per_atom": 64, "magnetic_order": "none"}, "notes_on_the_results": {"notes": ["Charges from +1 to −3 were calculated, in a supercell of 72 atoms whose images lie 9.8 Å apart. There, at one mean-value k-point, away from Γ, VASP relaxed 32 defect structures with PBEsol, and then, with r²SCAN, the best at each charge that the defect held. A relaxation stops, often at its first step in the second functional, once it is predicted to gain under 4 meV more in the first or 8 meV in the second, and that gain is counted. One that runs out of steps may have up to 50 meV left. The size correction (after Kumagai and Oba) uses a static permittivity of 10.8 to 11.2 by axis. Of three sites it is on the one that is lowest at a charge of −3, by 0.61 and 1.11 eV in PBEsol. Its other charges were started only there, and on another site its levels may differ.", "Aligned by the mean electrostatic potential, HSE06's valence-band top lies 0.54 eV below r²SCAN's, and its conduction-band bottom 0.26 eV above r²SCAN's, whose gap is 1.05 eV with the supercell's settings. Unless it is said below, a deep level stays put while those edges move, so its depth changes by that edge's shift.", "The level (0/−1) isn't given: a further hole may well be held like the one before it, but this method can't show how deeply. Whatever that state's energy, the charges +1 and −1 cross 0.49 eV above the valence-band top and 1.37 eV below the conduction-band bottom, so the acceptor level is at least that deep. The level (−1/−2) isn't settled, since if the localised hole comes out too deep, it comes out too near the valence band. The crossing (−1/−3) doesn't depend on that, and lies 1.69 eV above the valence-band top. At the level (−2/−3) the hole is localised on a single N (one with 2 Ga and 1 In neighbours). Its energy is taken from the orbital that it empties, in the distorted cell with that orbital filled, since r²SCAN would spread it out, and moves with the valence-band top from r²SCAN to HSE06.", "At a charge of −3, its 4 nearest N (at first 1.95 to 1.98 Å away) move about 0.2 Å outwards. At a charge of −1, with two unpaired electrons and 67% of the atoms' spin on three N, its 4 nearest N (at first 1.95 to 1.98 Å away) move about 0.2 Å outwards. At a charge of +1, one N atom nearby moves 2.2 Å, into the empty site, and then has 2 N at 1.39 Å. At a charge of −2 the defect has the localised hole. 53% of its orbital is on one N, with 22% in all on three more N nearby. The first N's 2 bonds to Ga, of 1.88 Å, lengthen by 0.04 Å, and its bond to In, of 2.07 Å, lengthens by 0.04 Å.", "By these energies the crystal can't form from N₂ at 1000 K and 1 bar (−1.03 eV for N), so, of the growths that its competing phases allow, the one that needs the least of that gas is taken, whether or not it is the best. These energies put the crystal 64 meV per atom above its competing phases of other formulas, so it is taken as level with them, which narrows the chemical potentials' range or fixes them.", "These further numbers aren't settled. By r²SCAN's own states, at +1, 0, −1, −2 and −3, without the trapped one, (0/−1) lies 0.07 eV inside the valence band.", "With the Fermi level at the valence-band top, In on Ga's site and a distant vacancy of In together cost 3.6 eV less, so there this vacancy may turn into such a pair. With the Fermi level at the valence-band top, N on Ga's site and a distant vacancy of N together cost 2.9 eV less, so there this vacancy may turn into such a pair. Whether a charge more positive than 0 is stable isn't known, since that turns on an energy that this method can't give.", "These numbers aren't settled, and are only for information. The charges that came out stable are +1, −1, −2 and −3. With the Fermi level at the valence-band top, the formation energy came out at 6.58 eV or less at a charge of 0. A bound isn't a run's energy, but that of the next charge with a weakly bound carrier added. Counted from the valence-band top, the runs put the level (+1/−1) at 0.49 eV and the level (−1/−2) at 1.54 eV.", "No growth is in equilibrium with so unstable a crystal. Its own atoms' chemical potentials are on average 0.06 eV higher than those that are used, and one element's may be many times that, which would shift the formation energies, but not the levels.", "The size correction reaches 2.3 eV, so the energy at a charge of −3 is less sure. The level (−2/−3) lies so near the conduction-band bottom that the charge −3 may not be stable. The charge −2 is stable by only 0.15 eV, which is within this method's error, so it may not be stable at all. Each charge's spin was chosen at a k-point that splits degenerate levels, and in PBEsol unless another came close there, so a higher one may be the true one. Only the nearest neighbours are listed, so longer bonds may be left out.", "The remaining notes are on the crystal's structure and ground state.", "At its size, the gap in r²SCAN is typically 20 to 40% too narrow, by our tests, and can be under half the real one."]}, "run_times": {"this_property": ["Our DFT code, r²SCAN single point (8 atoms, 144 k-points): 4 s on 4 vCPUs (AMD EPYC).", "Our DFT code, HSE06 single point (8 atoms, 192 k-points): 21 s on 16 vCPUs (AMD EPYC).", "Our DFT code, r²SCAN single point with band energies (8 atoms, 225 k-points, bands at 4 k-points): 5 s on 4 vCPUs (AMD EPYC).", "Our DFT code, r²SCAN DFPT Γ-point phonons, permittivity and Born charges with their ground state (8 atoms, 225 k-points, 972-point k-mesh for the density and further k-points of its own for the field's response): 68 s on 16 vCPUs (AMD EPYC).", "pydefect, finite-size charge corrections, 36 runs: 2 to 4 s each on 4 vCPUs, summing to 1.7 min.", "Its runs, timed or not, include those on the perfect crystal, and any on an element, but not those behind its hull of competing phases."]}}